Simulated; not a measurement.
{"formula": "MnSb2F12", "space_group": "P-1", "property": "electronic permittivity and Born charges", "method": {"name": "HSE06 perturbation theory, with the ions held, on the structure from r²SCAN+U+rVV10 (U = 1.7 eV on Mn), in its magnetic order", "program": "dft", "known_error": "In our tests of HSE06 on 15 magnetic insulators, beside four in which it gave no value or didn't finish, the electronic permittivity was typically 6% from the measured one, and no crystal's mean error was much over 10%, except in two compounds of Eu, whose values were 20 and 51% too high, but no tested crystal was made of layers or chains."}, "notes": ["The indices and the reflectance, at normal incidence, hold well below the gap and above the vibrations, and the polarisability is by Clausius and Mossotti's relation. A single permittivity is a mean over directions, and the single index and the reflectance follow from the mean electronic permittivity. The principal indices are listed lowest first, and the birefringence is their spread.", "Tensors have x along a and y in the plane of a and b, and a Born tensor is that of the atom at its site's listed position, with a row for each direction of the field. An element's sites are numbered in the structure's order.", "The structure's stability wasn't tested in HSE06.", "The values leave out spin–orbit coupling.", "The remaining notes are on the crystal's structure and ground state.", "In our tests on five chlorides and bromides, the gap in r²SCAN with a U was up to 1.5 eV too narrow. We have tested no fluoride, whose gap may be several eV too narrow.", "r²SCAN+U+rVV10 can choose the wrong magnetic order, or give one to a crystal that really has none."], "structure": {"cell": {"a": 4.988, "b": 5.497, "c": 8.547, "alpha": 74.42, "beta": 89.86, "gamma": 63.13}, "sites": [["Mn", "1a", 0, 0, 0], ["Sb", "2i", 0.2569, 0.5153, 0.7292], ["F", "2i", 0.0337, 0.2583, 0.4536], ["F", "2i", -0.0037, 0.7292, 0.8657], ["F", "2i", 0.0652, 0.2728, 0.7939], ["F", "2i", 0.4473, 0.7431, 0.7125], ["F", "2i", 0.4737, 0.7334, 0.0646], ["F", "2i", 0.4651, 0.7369, 0.3706]], "relaxed_in": "r²SCAN+U+rVV10 (U = 1.7 eV on Mn)", "starting_structure": "a measured one from the Crystallography Open Database"}, "values": {"electronic_permittivity": 2.14, "refractive_index": 1.46, "principal_refractive_indices": [1.462, 1.462, 1.466], "birefringence": 0.004, "reflectance_below_the_gap": 0.035, "electronic_polarisability_Å3_per_formula_unit": 13.1, "electronic_permittivity_tensor": [[2.14, 0, 0], [0, 2.15, 0], [0, 0, 2.14]], "born_charges_e": [{"site": "Mn", "mean": 2.48, "tensor": [[2.41, -0.06, -0.2], [0.04, 2.67, -0.07], [0.18, -0.07, 2.35]]}, {"site": "Sb", "mean": 4.22, "tensor": [[4.23, 0.04, 0.11], [-0.05, 4.12, 0.05], [-0.16, 0.04, 4.3]]}, {"site": "F1", "mean": -0.79, "tensor": [[-0.72, 0.04, -0.17], [0.05, -0.66, 0.09], [-0.19, 0.11, -1.0]]}, {"site": "F2", "mean": -1.02, "tensor": [[-0.74, 0.1, 0.1], [0.1, -1.36, -0.54], [0.09, -0.48, -0.97]]}, {"site": "F3", "mean": -1.04, "tensor": [[-1.28, -0.43, 0.39], [-0.4, -0.9, 0.28], [0.35, 0.25, -0.94]]}, {"site": "F4", "mean": -0.79, "tensor": [[-0.92, -0.18, -0.02], [-0.19, -0.79, -0.03], [0.03, 0.01, -0.65]]}, {"site": "F5", "mean": -1.02, "tensor": [[-1.06, 0.3, -0.39], [0.3, -0.88, 0.31], [-0.34, 0.29, -1.11]]}, {"site": "F6", "mean": -0.8, "tensor": [[-0.73, 0.15, 0.08], [0.16, -0.86, -0.13], [0.13, -0.18, -0.81]]}]}, "ground_state": {"method": "r²SCAN+U+rVV10", "program": "dft", "energy_above_hull_meV_per_atom": 0, "magnetic_order": "antiferromagnetic"}, "notes_on_the_results": {"notes": ["Light that passes straight through the layers has indices of 1.462 and 1.466, which differ by 0.004.", "The remaining notes are on the crystal's structure and ground state.", "Its volume ends 7% smaller than in the measured structure from which it began. The calculation leaves out thermal and zero-point expansion."]}, "run_times": {"this_property": ["HSE06 single point (30 atoms, 8 k-points, spin-polarised): 2.1 min on 16 vCPUs (AMD EPYC).", "HSE06 DFPT permittivity and Born charges with their ground state (30 atoms, 8 k-points, spin-polarised): 14 min on 16 vCPUs (AMD EPYC).", "Together these used 4.3 vCPU-hours."]}}